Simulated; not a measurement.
{"formula": "Co2Pd2O7", "space_group": "Fd-3m", "property": "electric field gradients and quadrupole couplings", "method": {"name": "r²SCAN+U (U = 2.3 eV on Co)", "program": "dft", "known_error": "In our tests on 74 crystals, none a known magnet or with a U, 83 quadrupole couplings lay typically 10% from the measured ones, but small ones can be far off, and in four salts with nearly degenerate d orbitals Fe's Mössbauer splittings were mostly 1.6 to 3 times too large."}, "notes": ["The gradients are for atoms at rest. Vzz is the tensor's principal value of largest size. A coupling is the size of eQVzz/h, for the isotope's tabulated quadrupole moment Q (Stone, IAEA, INDC(NDS)-0833, 2021). A site's number counts its element's sites in the structure's order.", "The gradients are those of the magnetic state, whose order, uneven filling of the orbitals or slight distortion can give a site a gradient or an asymmetry that the structure's symmetry forbids. Where it makes a site's atoms differ, the largest is given. An NQR line leaves out the hyperfine field of that order, which would split it.", "The remaining notes are on the crystal's structure and ground state.", "r²SCAN+U can choose the wrong magnetic order, or give one to a crystal that really has none."], "caution": "Some of these results are doubtful; see the notes after them.", "structure": {"origin_choice": 2, "cell": {"a": 9.625}, "sites": [["Co", "16c", 0, 0, 0], ["Pd", "16d", 0.5, 0.5, 0.5], ["O", "8a", 0.125, 0.125, 0.125], ["O", "48f", 0.3997, 0.125, 0.125]], "relaxed_in": "r²SCAN+U (U = 2.3 eV on Co)", "starting_structure": "a calculated one from the Alexandria database"}, "values": {"sites": {"Co": {"Vzz_1e21_V_per_m2": -2.91, "asymmetry": 0.0, "Vzz_axis": "along ⟨111⟩ (towards a neighbouring O)", "isotope": "59Co", "quadrupole_coupling_size_MHz": 29.5, "highest_NQR_line_MHz": 6.33}, "Pd": {"Vzz_1e21_V_per_m2": null}, "O1": {"Vzz_1e21_V_per_m2": 0.0}, "O2": {"Vzz_1e21_V_per_m2": -7.99, "asymmetry": 0.86, "isotope": "17O", "quadrupole_coupling_size_MHz": 4.95, "highest_NQR_line_MHz": 1.34}}}, "ground_state": {"method": "r²SCAN+U", "program": "dft", "energy_above_hull_meV_per_atom": 136, "magnetic_order": "ferromagnetic"}, "notes_on_the_results": {"notes": ["In 10²¹ V/m², Vzz comes out as −0.5 (asymmetry 0.00) at Pd. That isn't given as a value, since it's what is left of large parts that cancel, on which our codes have disagreed.", "Among the atoms of Co, Vzz lies along 4 different directions.", "By Löwdin's projections, Co's d orbitals hold 7.14 electrons, and dxy + dx²−y² − (dxz + dyz)/2 − dz² is −0.05, with z along the axis of Vzz. These counts move charge from anions to cations, so they compare only between sites with like neighbours, and to about 0.03 electron. A positive imbalance makes Vzz more positive, but uneven p orbitals, which aren't counted, often outweigh it.", "At O2, a coarser mesh of k-points may change the gradient by up to a quarter, or by 0.04 × 10²¹ V/m² where it is small.", "Where the asymmetry is near 1, Vzz's sign and axis say little.", "The remaining notes are on the crystal's structure and ground state.", "The Co ions lie on a symmetry axis and, by a rough count from the net moment, may have their d level partly filled, and no run started from a Jahn–Teller distortion that alternates from ion to ion. So r²SCAN+U could have missed a gap that needs such a distortion, or an order of the orbitals or charges.", "The electrons with a U may settle in several states, and this is the lowest that a search found in this cell.", "The crystal comes out as a metal with its U, which suits insulators: a U favours moments, and an order of charges or orbitals that would open a gap can be missed."]}, "run_times": {"this_property": ["r²SCAN+U single point with electric field gradients, 2 runs (22 atoms, spin-polarised): 24 s (432 k-points) and 48 s (1,024 k-points) on 16 vCPUs (AMD EPYC).", "r²SCAN+U single point (22 atoms, 8×8×8 k-mesh, spin-polarised): 33 s on 16 vCPUs (AMD EPYC).", "Together these used 28 vCPU-minutes."]}}